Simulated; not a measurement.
{"formula": "ZnMoO4", "space_group": "P-1", "property": "the electronic and static permittivities, Born charges and optical vibrations at Γ", "method": {"name": "the dielectric response, starting from the crystal as relaxed in PBE+U (U = 4.38 eV on Mo)", "program": "our DFT code", "run_in": "PBE+U", "as_run": ["Our DFT code calculated the response to a field and the vibrations at Γ by perturbation theory in PBE+U, for the relaxed crystal."], "by_quantity": ["birefringence: PBE+U, of the electrons alone, at long wavelengths; in size", "refractive index: PBE+U, of the electrons alone, at long wavelengths"], "in_general": "Perturbation theory gives the electronic permittivity and, except in most magnets, the Born charges. Where it can't take the ground state's functional, another stands in. Harmonic vibrations give the ions' part. Against measurements, r²SCAN's electronic permittivity was typically 5% off (HSE06's 2%), at worst 31% high or 66% low, and the top frequency 3%. Across 120 crystals, r²SCAN's static permittivity was typically 4% off below 20, and 21% above. Our DFT code gives the electrons' response and force constants. A repeat uses VASP. Our own scripts take slopes where runs give only forces or Berry phases, impose symmetry and sum rules, find the modes, and apply Gonze and Lee's formulas."}, "notes": ["Our DFT code calculated the response to a field and the vibrations at Γ by perturbation theory in PBE+U, for the relaxed crystal."], "values": {"electronic_permittivity": 3.61, "static_permittivity": 9.2, "refractive_index": 1.9, "birefringence": 0.085, "lowest_optical_vibration_at_Γ_in_cm⁻¹": 46, "highest_vibration_at_Γ_without_the_longitudinal_shift_in_cm⁻¹": 964, "highest_vibration_at_Γ_with_the_longitudinal_shift_in_cm⁻¹": 974}, "structure": {"cell": {"a": 7.071, "b": 8.5, "c": 10.017, "alpha": 99.06, "beta": 106.33, "gamma": 102.16}, "sites": [["Zn", "2i", 0.0322, 0.1228, 0.2837], ["Zn", "2i", 0.25, 0.6908, 0.9106], ["Zn", "2i", 0.4636, 0.2796, 0.5271], ["Mo", "2i", 0.0162, 0.2791, 0.6275], ["Mo", "2i", 0.3008, 0.4049, 0.1577], ["Mo", "2i", 0.4995, 0.0245, 0.2431], ["O", "2i", 0.0233, 0.1143, 0.7171], ["O", "2i", 0.0541, 0.2716, 0.146], ["O", "2i", 0.1395, 0.256, 0.4907], ["O", "2i", 0.1373, 0.4696, 0.7515], ["O", "2i", 0.2411, 0.7303, 0.4587], ["O", "2i", 0.25, 0.556, 0.0632], ["O", "2i", 0.2636, 0.8574, 0.769], ["O", "2i", 0.341, 0.9061, 0.0756], ["O", "2i", 0.3582, 0.1504, 0.321], ["O", "2i", 0.447, 0.2945, 0.0833], ["O", "2i", 0.4437, 0.5038, 0.34], ["O", "2i", 0.4389, 0.1116, 0.6483]], "relaxed_in": "PBE+U (U = 4.38 eV on Mo)", "starting_structure": "a measured one from the Crystallography Open Database"}, "notes_on_the_results": {"notes": ["Electronic permittivity ε∞, with the ions held: principal values of 3.44, 3.62 and 3.77, with a mean of 3.61. Well below the gap and above the vibrations, the mean gives a refractive index of 1.900, and the birefringence is 0.085.", "Born charges in e, as means over directions, with their range over an element's sites: Zn +2.65 to +3.18, Mo +3.66 to +4.13, O −2.06 to −1.46.", "Static permittivity, with the ions free and the cell held: principal values of 8.07, 8.52 and 11.2, with a mean of 9.25. Of the 5.64 that the ions add to the mean, 1.00 comes from the vibration at 130 cm⁻¹ (kinetic energy 52% Zn, 33% O and 15% Mo) and 0.66 from that at 151 cm⁻¹ (47% O, 41% Zn and 12% Mo). The lowest vibration that adds 0.1 or more is at 62 cm⁻¹ (46% Mo, 41% O and 14% Zn), and adds 0.10. The polar vibrations' mean frequency, weighted by what each adds and taken over inverse squares, is 159 cm⁻¹.", "Optical vibrations at Γ, without the longitudinal shift, run from 46 to 964 cm⁻¹, and number 105. The lowest one's kinetic energy is 44% Mo, 32% O and 24% Zn, and the highest one's 89% O and 10% Mo. With the field that a long polar wave brings, the highest frequency in any direction is 974 cm⁻¹."]}, "run_times": {"this_calculation": ["Our DFT code, PBE+U DFPT Γ-point phonons, permittivity and Born charges with their ground state (36 atoms, 24 k-points): 46 min on 16 vCPUs (AMD EPYC)."]}}